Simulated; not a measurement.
{"formula": "Sr2Pd4CuGa3", "space_group": "P-4m2", "property": "electric field gradients and quadrupole couplings", "method": {"name": "r²SCAN", "program": "our DFT code", "known_error": "In our tests on 74 crystals, 83 quadrupole couplings of various elements lay typically 10% from the measured ones, and within 25% four times in five, though small ones can be far off."}, "notes": ["The gradients are for atoms at rest. Vzz is the tensor's principal value of largest size. A coupling is the size of eQVzz/h, for the isotope's tabulated quadrupole moment Q (Stone, IAEA, INDC(NDS)-0833, 2021). A site's number counts its element's sites in the structure's order."], "caution": "Some of these results are doubtful; see the notes after them.", "values": {"sites": {"Sr": {"Vzz_1e21_V_per_m2": -0.72, "asymmetry": 0.12, "isotope": "87Sr", "quadrupole_coupling_size_MHz": 5.28, "highest_NQR_line_MHz": 0.88}, "Pd1": {"Vzz_1e21_V_per_m2": 6.61, "asymmetry": 0.0, "isotope": "105Pd", "quadrupole_coupling_size_MHz": 105, "highest_NQR_line_MHz": 31.6}, "Pd2": {"Vzz_1e21_V_per_m2": 7.36, "asymmetry": 0.0, "isotope": "105Pd", "quadrupole_coupling_size_MHz": 117, "highest_NQR_line_MHz": 35.2}, "Pd3": {"Vzz_1e21_V_per_m2": -3.71, "asymmetry": 0.44, "isotope": "105Pd", "quadrupole_coupling_size_MHz": 59.1, "highest_NQR_line_MHz": 17.1}, "Cu": {"Vzz_1e21_V_per_m2": 1.46, "asymmetry": 0.0, "Vzz_axis": "along c", "isotope": "63Cu", "quadrupole_coupling_size_MHz": 7.76, "highest_NQR_line_MHz": 3.88}, "Ga1": {"Vzz_1e21_V_per_m2": null}, "Ga2": {"Vzz_1e21_V_per_m2": -3.83, "asymmetry": 0.09, "isotope": "69Ga", "quadrupole_coupling_size_MHz": 15.8, "highest_NQR_line_MHz": 7.93}}}, "structure": {"cell": {"a": 4.391, "c": 10.143}, "sites": [["Sr", "2g", 0, 0.5, 0.2537], ["Pd", "1a", 0, 0, 0], ["Pd", "1b", 0.5, 0.5, 0], ["Pd", "2g", 0, 0.5, 0.6288], ["Cu", "1c", 0.5, 0.5, 0.5], ["Ga", "1d", 0, 0, 0.5], ["Ga", "2g", 0, 0.5, 0.8766]], "relaxed_in": "r²SCAN", "starting_structure": "a calculated one from the Alexandria database"}, "ground_state": {"method": "r²SCAN", "program": "our DFT code", "energy_above_hull_meV_per_atom": 46, "magnetic_order": "none"}, "notes_on_the_results": {"notes": ["In 10²¹ V/m², Vzz comes out as −0.07 (asymmetry 0.00) at Ga1. That isn't given as a value, since it changes much with the k-points.", "By Löwdin's projections, Cu's d orbitals hold 9.77 electrons, and dxy + dx²−y² − (dxz + dyz)/2 − dz² is −0.02, with z along the axis of Vzz. These counts move charge from anions to cations, so they compare only between sites with like neighbours, and to about 0.03 electron. A positive imbalance makes Vzz more positive, but uneven p orbitals, which aren't counted, often outweigh it.", "The gradient at Pd1, Pd2 and Pd3 is what is left of large parts that cancel. In our repeats of gradients over 0.3 × 10²¹ V/m² that passed our other checks, our DFT code's and VASP's sizes differed by over a quarter at 3 of 36 sites of Pd and 12 of 55 of Pt.", "At Sr, Pd1, Pd2, Pd3 and Ga2, a coarser mesh of k-points may change the gradient by up to a quarter, or by 0.04 × 10²¹ V/m² where it is small."]}, "run_times": {"this_property": ["Our DFT code, r²SCAN single point with electric field gradients (10 atoms, 2,028 k-points): 36 s on 16 vCPUs (AMD EPYC).", "Our DFT code, r²SCAN single point with electric field gradients (10 atoms, 968 k-points): 72 s on 4 vCPUs (AMD EPYC).", "Our DFT code, r²SCAN single point (10 atoms, 432 k-points): 61 s on 4 vCPUs (AMD EPYC).", "Together these used 18 vCPU-minutes."]}}